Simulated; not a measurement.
{"formula": "ZrFeSi", "space_group": "Pnma", "property": "Raman spectrum", "method": {"name": "harmonic modes at Γ, from force constants by displacements in r²SCAN", "program": "The DFT code, with our own scripts for the modes and their symmetries", "known_error": "In our tests on 8 metals, half of 23 measured Raman lines were met within 2.1%, but three were 13 to 15% off."}, "notes": ["Only a few kinds of bond are examined in naming a mode's motion, so it may also stretch others.", "The lines' areas aren't calculated.", "Scattering by magnons is left out.", "The k-points can move a metal's low modes far: in our tests a denser mesh raised one by half in one metal, and made a large imaginary one real in another.", "The remaining notes are on the crystal's structure and ground state.", "r²SCAN can give a metal moments that are too large, or that the real one lacks, and can choose the wrong order."], "caution": "Some of these results are doubtful; see the notes after them.", "structure": {"cell": {"a": 6.602, "b": 3.656, "c": 7.658}, "sites": [["Zr", "4c", -0.0326, 0.25, 0.1772], ["Fe", "4c", 0.3699, 0.25, 0.9404], ["Si", "4c", 0.2349, 0.25, 0.6248]], "relaxed_in": "r²SCAN", "starting_structure": "a calculated one from the Materials Project"}, "values": {"lines_allowed_by_symmetry": 18, "strongest_line_cm-1": null, "strongest_line_percent_of_area": null, "strongest_line_efficiency_1e-9_per_cm_per_sr": null, "total_efficiency_1e-9_per_cm_per_sr": null, "lines": [{"frequency_cm-1": 120, "symmetry": "Ag", "kinetic_energy_and_motion": "Zr 62%, Fe 23%"}, {"frequency_cm-1": 129, "symmetry": "B1g", "kinetic_energy_and_motion": "Zr 66%, Fe 19%"}, {"frequency_cm-1": 154, "symmetry": "Ag", "kinetic_energy_and_motion": "Zr 72%, Si 20%"}, {"frequency_cm-1": 170, "symmetry": "B2g", "kinetic_energy_and_motion": "Zr 72%, Si 16%"}, {"frequency_cm-1": 170, "symmetry": "B3g", "kinetic_energy_and_motion": "Fe 90%"}, {"frequency_cm-1": 180, "symmetry": "B1g", "kinetic_energy_and_motion": "Fe 77%, Zr 23%"}, {"frequency_cm-1": 193, "symmetry": "B3g", "kinetic_energy_and_motion": "Zr 100%"}, {"frequency_cm-1": 196, "symmetry": "B2g", "kinetic_energy_and_motion": "Fe 84%"}, {"frequency_cm-1": 207, "symmetry": "B2g", "kinetic_energy_and_motion": "Zr 92%"}, {"frequency_cm-1": 208, "symmetry": "Ag", "kinetic_energy_and_motion": "Fe 62%, Zr 34%"}, {"frequency_cm-1": 235, "symmetry": "Ag", "kinetic_energy_and_motion": "Fe 85%"}, {"frequency_cm-1": 250, "symmetry": "B2g", "kinetic_energy_and_motion": "Fe 88%"}, {"frequency_cm-1": 313, "symmetry": "B2g", "kinetic_energy_and_motion": "Si 82%; stretches Fe–Si"}, {"frequency_cm-1": 340, "symmetry": "Ag", "kinetic_energy_and_motion": "Si 77%, Fe 19%; stretches Fe–Si"}, {"frequency_cm-1": 365, "symmetry": "B2g", "kinetic_energy_and_motion": "Si 94%; stretches Fe–Si"}, {"frequency_cm-1": 374, "symmetry": "B3g", "kinetic_energy_and_motion": "Si 90%; stretches Fe–Si"}, {"frequency_cm-1": 381, "symmetry": "Ag", "kinetic_energy_and_motion": "Si 81%; stretches Fe–Si"}, {"frequency_cm-1": 386, "symmetry": "B1g", "kinetic_energy_and_motion": "Si 85%; stretches Fe–Si"}], "optical_modes_by_where_symmetry_allows_them": {"Raman": "6Ag + 3B1g + 6B2g + 3B3g", "infrared": "5B1u + 2B2u + 5B3u", "neither Raman nor infrared": "3Au"}}, "ground_state": {"method": "r²SCAN", "program": "dft", "energy_above_hull_meV_per_atom": 0, "magnetic_order": "ferromagnetic"}, "notes_on_the_results": {"notes": ["In r²SCAN the crystal has no gap, so any laser would be in resonance.", "A separate calculation of its harmonic spectrum, by frozen waves, found no imaginary mode at its own wavevectors."]}, "run_times": {"this_property": ["r²SCAN finite-difference Γ-point phonons with their ground state (12 atoms, 480 k-points, spin-polarised): 14 min on 16 vCPUs (AMD EPYC)."]}}